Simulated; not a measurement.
{"formula": "Sc5MoN6", "space_group": "C2/m", "property": "magnetic ground state among collinear orders", "method": {"name": "r²SCAN", "program": "dft", "known_error": "On metals with no moment on V to Ni or in an f shell in our tests, it told rightly whether a magnet has a net moment or is an antiferromagnet in 4 of 7, gave moments to 7 of 18 that have no magnetic order, and made weak magnets' moments several times too large. Its competing phases and elements may have used one too. Put on one zero, their energies agreed within 0.13 meV per atom in nine of ten, but about one magnetic run in fifty ended in another state."}, "notes": ["The moments are spins alone, and a site's is that within a sphere whose radius is about 0.4 of its atom's shortest bond.", "A label such as N1 counts that element's sites, in the structure's order.", "r²SCAN can give a metal moments that are too large, or that the real one lacks, and can choose the wrong order."], "caution": "Some of these results are doubtful; see the notes after them.", "values": {"magnetic_order": "antiferromagnetic", "kind_of_order_is_decided_in_this_method": true, "net_moment_μB_per_formula_unit": 0.0, "site_moments_μB": {"Mo": [1.17, -1.17], "N1": [0.03, -0.03], "N2": [0.03, -0.03]}, "list_of_orders": [{"order": "the ground state's order (spins opposed in half of the Mo–Mo pairs at 5.46 Å and all at 6.29 Å)", "energy_meV_per_magnetic_atom": -63}, {"order": "spins opposed in 3/4 of the Mo–Mo pairs at 5.46 Å and all at 6.29 Å", "energy_meV_per_magnetic_atom": -53}, {"order": "spins opposed in 1/4 of the Mo–Mo pairs at 5.46 Å and all at 6.29 Å", "energy_meV_per_magnetic_atom": -49}, {"order": "spins opposed in 3/4 of the Mo–Mo pairs at 5.46 Å and none at 6.29 Å", "energy_meV_per_magnetic_atom": -37}, {"order": "parallel spins", "energy_meV_per_magnetic_atom": 0}]}, "structure": {"cell": {"a": 5.456, "b": 9.459, "c": 5.466, "beta": 109.53}, "sites": [["Sc", "2a", 0, 0, 0], ["Sc", "4g", 0, 0.3332, 0], ["Sc", "4h", 0, 0.1668, 0.5], ["Mo", "2d", 0, 0.5, 0.5], ["N", "4i", 0.2523, 0, 0.7502], ["N", "8j", 0.2478, 0.3344, 0.7474]], "relaxed_in": "r²SCAN", "starting_structure": "a calculated one from the Alexandria database"}, "ground_state": {"method": "r²SCAN", "program": "dft", "energy_above_hull_meV_per_atom": 4}, "notes_on_the_results": {"notes": ["By their coarse meshes of k-points, the list's energies can be several meV off.", "Spins are opposed in half of the Mo–Mo pairs at 5.46 Å and in all at 6.30 Å. The spins form alternating (110) layers, 4.5 Å apart.", "This is the lowest state found from seven collinear starts. The list's distances and energies, per Mo, are from rougher runs with fewer k-points, on the structure relaxed from parallel spins. With the two compared states relaxed and with the full k-points, this state lies 69 meV per Mo below parallel spins. The list leaves out further states, from −27 up."]}}